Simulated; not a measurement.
{"formula": "CaZn2Ti2O7", "space_group": "Imm2", "property": "infrared spectrum", "method": {"name": "r²SCAN, from the harmonic vibrations at Γ and the Born charges", "program": "dft", "known_error": "In our tests of r²SCAN on 200 measured infrared and Raman lines of 41 crystals, half of the frequencies were within 1.6% and nine in ten within 7%, soft ones worst, but no intensity was compared with a measurement."}, "notes": ["By symmetry, the optical modes are 5A2, seen in Raman spectra alone; and 11A1 + 6B1 + 11B2, seen in both Raman and infrared spectra.", "Only a few kinds of bond are examined in naming a mode's motion, so it may also stretch others.", "The lines are at their harmonic, transverse frequencies. Stability away from Γ wasn't calculated. Intensities are areas, averaged over directions and for a mole of the formula as it's written. A relative one has the largest as 100, and is null where symmetry forbids the line. Brackets give the direction of the field that is absorbed. Only the main shares of the kinetic energy are given.", "The remaining notes are on the crystal's structure and ground state.", "In a wide-gap oxide of Ti, V, Nb, Ta, Mo or W, the gap in r²SCAN is typically 0 to 15% below the measured edge of absorption, by our tests."], "structure": {"cell": {"a": 3.569, "b": 16.103, "c": 4.915}, "sites": [["Ca", "2a", 0, 0, 0], ["Zn", "4d", 0, 0.2799, 0.4422], ["Ti", "4d", 0, 0.389, 0.939], ["O", "2b", 0, 0.5, 0.8087], ["O", "4d", 0, 0.1166, 0.3151], ["O", "4d", 0, 0.2665, 0.8498], ["O", "4d", 0, 0.3985, 0.3032]], "relaxed_in": "r²SCAN", "starting_structure": "a calculated one from the Alexandria database"}, "values": {"infrared_active_lines": 28, "strongest_line_cm-1": 354, "its_intensity_km_per_mol": 3292, "total_intensity_km_per_mol": 13426, "highest_polar_longitudinal_frequency_cm-1": 833, "lines": [{"frequency_cm-1": 121, "symmetry": "A2", "relative_intensity": null, "raman_active": true, "kinetic_energy": "Ti 42%, Zn 40%, O 19%"}, {"frequency_cm-1": 125, "symmetry": "A1 (∥ c)", "relative_intensity": 0, "raman_active": true, "kinetic_energy": "Zn 61%, O 20%"}, {"frequency_cm-1": 125, "symmetry": "B1 (∥ a)", "relative_intensity": 0, "raman_active": true, "kinetic_energy": "Zn 53%, Ti 21%"}, {"frequency_cm-1": 125, "symmetry": "B2 (∥ b)", "relative_intensity": 1, "raman_active": true, "kinetic_energy": "O 44%, Ti 37%"}, {"frequency_cm-1": 153, "symmetry": "A2", "relative_intensity": null, "raman_active": true, "kinetic_energy": "Zn 49%, Ti 26%, O 24%"}, {"frequency_cm-1": 160, "symmetry": "A1 (∥ c)", "relative_intensity": 0, "raman_active": true, "kinetic_energy": "Zn 81%"}, {"frequency_cm-1": 183, "symmetry": "B2 (∥ b)", "relative_intensity": 14, "raman_active": true, "kinetic_energy": "Zn 56%, O 33%"}, {"frequency_cm-1": 187, "symmetry": "B1 (∥ a)", "relative_intensity": 0, "raman_active": true, "kinetic_energy": "Ca 68%, Ti 17%"}, {"frequency_cm-1": 203, "symmetry": "B2 (∥ b)", "relative_intensity": 5, "raman_active": true, "kinetic_energy": "Zn 53%, Ca 41%"}, {"frequency_cm-1": 205, "symmetry": "A1 (∥ c)", "relative_intensity": 7, "raman_active": true, "kinetic_energy": "Ca 43%, O 35%, Ti 20%"}, {"frequency_cm-1": 215, "symmetry": "B2 (∥ b)", "relative_intensity": 2, "raman_active": true, "kinetic_energy": "Ca 30%, Zn 28%, Ti 22%"}, {"frequency_cm-1": 272, "symmetry": "A1 (∥ c)", "relative_intensity": 5, "raman_active": true, "kinetic_energy": "O 50%, Ti 27%, Ca 22%"}, {"frequency_cm-1": 273, "symmetry": "B1 (∥ a)", "relative_intensity": 3, "raman_active": true, "kinetic_energy": "O 80%, Ti 17%"}, {"frequency_cm-1": 275, "symmetry": "A2", "relative_intensity": null, "raman_active": true, "kinetic_energy": "O 75%, Ti 22%"}, {"frequency_cm-1": 311, "symmetry": "A1 (∥ c)", "relative_intensity": 9, "raman_active": true, "kinetic_energy": "O 83%"}, {"frequency_cm-1": 320, "symmetry": "B2 (∥ b)", "relative_intensity": 56, "raman_active": true, "kinetic_energy": "Ti 49%, O 45%"}, {"frequency_cm-1": 328, "symmetry": "A1 (∥ c)", "relative_intensity": 0, "raman_active": true, "kinetic_energy": "O 94%"}, {"frequency_cm-1": 353, "symmetry": "B2 (∥ b)", "relative_intensity": 8, "raman_active": true, "kinetic_energy": "O 90%"}, {"frequency_cm-1": 354, "symmetry": "B1 (∥ a)", "relative_intensity": 100, "raman_active": true, "kinetic_energy": "O 78%"}, {"frequency_cm-1": 358, "symmetry": "A1 (∥ c)", "relative_intensity": 10, "raman_active": true, "kinetic_energy": "O 80%"}, {"frequency_cm-1": 413, "symmetry": "B2 (∥ b)", "relative_intensity": 2, "raman_active": true, "kinetic_energy": "O 75%, Ti 21%"}, {"frequency_cm-1": 450, "symmetry": "A1 (∥ c)", "relative_intensity": 2, "raman_active": true, "kinetic_energy": "O 89%"}, {"frequency_cm-1": 481, "symmetry": "B1 (∥ a)", "relative_intensity": 33, "raman_active": true, "kinetic_energy": "O 90%"}, {"frequency_cm-1": 482, "symmetry": "B2 (∥ b)", "relative_intensity": 2, "raman_active": true, "kinetic_energy": "O 90%"}, {"frequency_cm-1": 490, "symmetry": "A2", "relative_intensity": null, "raman_active": true, "kinetic_energy": "O 88%", "motion": "stretches Ti–O"}, {"frequency_cm-1": 499, "symmetry": "A1 (∥ c)", "relative_intensity": 15, "raman_active": true, "kinetic_energy": "O 72%, Ti 27%"}, {"frequency_cm-1": 528, "symmetry": "B2 (∥ b)", "relative_intensity": 13, "raman_active": true, "kinetic_energy": "O 97%", "motion": "stretches Ti–O"}, {"frequency_cm-1": 568, "symmetry": "A1 (∥ c)", "relative_intensity": 0, "raman_active": true, "kinetic_energy": "O 60%, Ti 39%", "motion": "stretches Ti–O"}, {"frequency_cm-1": 604, "symmetry": "A2", "relative_intensity": null, "raman_active": true, "kinetic_energy": "O 94%", "motion": "stretches Ti–O"}, {"frequency_cm-1": 612, "symmetry": "B1 (∥ a)", "relative_intensity": 53, "raman_active": true, "kinetic_energy": "O 94%", "motion": "stretches Ti–O"}, {"frequency_cm-1": 690, "symmetry": "B2 (∥ b)", "relative_intensity": 3, "raman_active": true, "kinetic_energy": "O 75%, Ti 24%", "motion": "stretches Ti–O"}, {"frequency_cm-1": 714, "symmetry": "A1 (∥ c)", "relative_intensity": 43, "raman_active": true, "kinetic_energy": "O 77%, Ti 22%", "motion": "stretches Ti–O"}, {"frequency_cm-1": 754, "symmetry": "B2 (∥ b)", "relative_intensity": 20, "raman_active": true, "kinetic_energy": "O 94%", "motion": "stretches Ti–O"}]}, "ground_state": {"method": "r²SCAN", "program": "dft", "energy_above_hull_meV_per_atom": 58, "magnetic_order": "none"}, "notes_on_the_results": {"notes": ["The Born charges, as means over directions and each element's atoms, are 2.51 for Ca, 2.25 for Zn, 4.96 for Ti and −2.42 for O. A line's dipole needn't follow from the mean Born charges, since their principal values run from 3.62 to 6.22 for Ti and from −5.25 to −1.21 for O."]}, "run_times": {"this_property": ["r²SCAN DFPT Γ-point phonons, permittivity and Born charges with their ground state (12 atoms, 80 k-points, further k-points of its own for the field's response): 13 s on 16 vCPUs (AMD EPYC)."]}}